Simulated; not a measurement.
{"formula": "Cs2GaH3P4O14", "space_group": "P2_1/c", "property": "relaxed structure and formation energy", "method": {"name": "r²SCAN", "program": "dft", "known_error": "On oxides and halides in our tests, it missed measured formation enthalpies by 0.07 eV per atom and volumes by 1% on average. Its competing phases and elements may have used any of our builds. Put on one zero, their energies agreed within 0.13 meV per atom in nine of ten, but about one magnetic run in fifty ended in another state."}, "notes": ["The hull is built from a list of measured and predicted phases of these elements, in the same method. Most of those were relaxed by a learned potential and then loosely by DFT, which in a few left the potential's cell as it was.", "A label such as H1 counts that element's sites, in the structure's order.", "Our list of phases has no other structure of this formula, so none was compared.", "The gap in r²SCAN is typically 20 to 30% too narrow, by our tests."], "values": {"formation_energy_eV_per_atom": -2.172, "energy_above_hull_meV_per_atom": 0, "cohesive_energy_eV_per_atom": 4.86, "band_gap_eV": 5.93, "gap_is_direct": true, "least_direct_gap_eV": 5.93, "density_g_per_cm3": 3.36, "volume_Å3_per_atom": 14.16, "magnetic_order": "none", "dimensions_of_bonding": 3, "is_polar": false, "nearest_neighbours_Å": {"H–O": 1.02, "P–O": 1.49, "Ga–O": 1.96, "Cs–O": 3.14}, "neighbours": {"Cs": "11 O at 3.14 to 3.77 Å [1 more O at 3.97 Å]", "Ga": "6 O (2 at 1.96 and 4 at 1.97 Å) [GaO₆ octahedron]", "H1": "2 O at 1.20 Å (180° apart)", "H2": "1 O at 1.02 Å, facing 1 O at 1.53 Å (O–H···O 169°)", "P1 and P2": "4 O at 1.49 to 1.61 Å", "O1 and O4": "1 P at 1.51 to 1.52 Å, 1 Ga at 1.96 to 1.97 Å (P–O–Ga 134 to 135°) and 1 Cs at 3.14 to 3.21 Å", "O2": "1 H at 1.02 Å, 1 P at 1.57 Å and 2 Cs at 3.24 and 3.29 Å", "O3": "1 P at 1.51 Å, 1 Ga at 1.97 Å (P–O–Ga 129°) and 2 Cs at 3.30 and 3.77 Å", "O5": "2 P at 1.60 and 1.61 Å (130° apart)", "O6": "1 P at 1.49 Å and 2 Cs at 3.19 and 3.68 Å", "O7": "1 H at 1.20 Å, 1 P at 1.54 Å and 2 Cs at 3.23 Å"}, "shortest_distances_of_other_pairs_Å": {"Cs–Ga": 3.97, "Cs–P": 3.98}, "lowest_mixture_of_other_formulas": [{"formula": "CsGaHP3O10", "space_group": "Pca2_1", "share_of_atoms": 0.667, "formation_energy_eV_per_atom": -2.272, "structure_is_from": "the Materials Project"}, {"formula": "CsH2PO4", "space_group": "P2_1", "share_of_atoms": 0.333, "formation_energy_eV_per_atom": -1.963, "structure_is_from": "the Materials Project"}], "energy_above_that_mixture_meV_per_atom": -3}, "measured": ["The calculation began from the structure of COD 1538241 (Izvestiya Akademii Nauk SSSR, Neorganicheskie Materialy 24, 264, 1988).", "Measured: volume 14.11 Å³/atom (diffraction)."], "structure": {"cell": {"a": 5.089, "b": 7.976, "c": 17.003, "beta": 100.11}, "sites": [["Cs", "4e", 0.0214, 0.0936, 0.6356], ["Ga", "2a", 0, 0, 0], ["H", "2d", 0.5, 0, 0.5], ["H", "4e", 0.3443, 0.6869, 0.2321], ["P", "4e", 0.3364, 0.5671, 0.6746], ["P", "4e", 0.4683, 0.2241, 0.958], ["O", "4e", 0.1254, 0.0213, 0.1159], ["O", "4e", 0.2085, 0.7273, 0.7064], ["O", "4e", 0.2, 0.2055, 0.9841], ["O", "4e", 0.3032, 0.6409, 0.4864], ["O", "4e", 0.4382, 0.1395, 0.8714], ["O", "4e", 0.4726, 0.0374, 0.2424], ["O", "4e", 0.474, 0.5899, 0.0545]], "relaxed_in": "r²SCAN", "before_relaxation": {"source": "a measured one from the Crystallography Open Database", "space_group": "P2_1/c", "cell": {"a": 5.076, "b": 7.955, "c": 17.045, "beta": 100.23}, "sites": [["Cs", "4e", 0.0296, 0.0913, 0.6355], ["Ga", "2a", 0, 0, 0], ["H", "2d", 0.5, 0, 0.5], ["H", "4e", 0.317, 0.733, 0.267], ["P", "4e", 0.3401, 0.5583, 0.6745], ["P", "4e", 0.4683, 0.2238, 0.958], ["O", "4e", 0.1246, 0.0212, 0.116], ["O", "4e", 0.2052, 0.7171, 0.71], ["O", "4e", 0.2083, 0.2025, 0.9832], ["O", "4e", 0.303, 0.6401, 0.4884], ["O", "4e", 0.4412, 0.1338, 0.8722], ["O", "4e", 0.4727, 0.0445, 0.238], ["O", "4e", 0.4746, 0.5858, 0.056]]}}, "notes_on_the_results": {"notes": ["DFT reaches this structure both by itself and after a learned potential has taken the relaxation's first steps. No distortion of lower symmetry was looked for, except any that an order of spins or orbitals brings, so the crystal may be unstable against one.", "Through its 6 O, Ga shares corners with 6 P. Through its 4 O, P1 shares corners with 1 Ga and 1 P (P–O–P 130°). Through its 4 O, P2 shares corners with 2 Ga and 1 P (P–O–P 130°). That count leaves out Cs.", "The formation energy is relative to bcc Cs, α-Ga, H₂ molecules, black P (measured enthalpies usually start from red P or else from white P, which lies higher) and O₂ molecules.", "The relaxed crystal is itself among the listed phases, one from the Materials Project, and the Materials Project or the COD lists a sample in its space group.", "No moments survive from a start with parallel spins.", "The band gap is direct, at Γ."]}, "run_times": {"relaxation_and_ground_state": ["The learned potential PET-MAD, first guess at the structure, which DFT may not use (48 atoms): 17 s on 4 vCPUs (Intel Xeon).", "r²SCAN single point, 3 runs (48 atoms): from 15 s (16 k-points, spin-polarised) to 20 s (64 k-points) on 16 vCPUs (AMD EPYC), summing to 52 s.", "r²SCAN relaxation, 2 runs (48 atoms): 18 s (16 k-points, 6 steps) and 21 s (12 k-points, 9 steps) on 16 vCPUs (AMD EPYC).", "r²SCAN single point with band energies, 2 runs (48 atoms, 16 k-points): 11 s (bands at 5 k-points) and 25 s (bands at 48 k-points) on 16 vCPUs (AMD EPYC).", "Together these used 35 vCPU-minutes."]}}